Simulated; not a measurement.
{"formula": "YMgAu2Al2", "space_group": "P-3m1", "property": "orbital make-up of the electronic states", "method": {"name": "r²SCAN, with Löwdin's projections of the states", "program": "our DFT code", "known_error": "In our tests on 61 crystals, our DFT code and VASP agreed within 0.05 eV on a centre and 1 point on a share nine times in ten, but another choice of orbitals often changes a share by 10 to 60% of itself, and typically moves a centre by 0.1 eV, or by 0.3 for an early metal's d and 0.7 for a metal's p."}, "notes": ["Our DFT code projects the states on free atoms' orbitals, made orthogonal by Löwdin's method, and our own script averages over energy, so counts and shares are approximate.", "A shell's centre is the mean energy of the middle 80% of its filled states, over all its element's atoms, and its marks are the means around their 10% and 90% points. Its count includes its share of the bonds, so a formally empty shell has one too.", "Energies are from the Fermi level, and states are counted down to −12 eV, or −17 for Y 4d and Al 3p. A shell may have gaps between its marks, so its centre is a mean and needn't be a level. Weight in a distant band can pull a mark far out, and the centre too.", "Densities of states are of both spins, and are converged to about 5%, except beside narrow peaks and in dips. Those at the Fermi level are averaged over about 0.1 eV, so beside a steep edge they take in its tail.", "The rest of the states lies in shells that aren't named, such as most elements' outer s, or in no orbital, as between the atoms. Most metals' empty p shells aren't projected on, so their neighbours' counts and shares take in part of that weight.", "The d shell of Y is wide enough to take in part of the neighbours' states, so its weight in the filled states and at the Fermi level can be too high.", "These states are calculated without spin–orbit coupling, which would split Au 5d."], "values": {"filled_shells": {"Y 4d": {"electrons_per_atom": 2.1, "centre_eV": -2.31, "lower_mark_eV": -6.3, "upper_mark_eV": -0.2}, "Au 5d": {"electrons_per_atom": 9.6, "centre_eV": -5.54, "lower_mark_eV": -6.5, "upper_mark_eV": -4.4}, "Al 3p": {"electrons_per_atom": 2.7, "centre_eV": -3.06, "lower_mark_eV": -6.9, "upper_mark_eV": -0.4}}, "states_at_the_fermi_level_per_eV_per_atom": 0.45, "mean_states_per_eV_per_atom_in_ranges_from_the_fermi_level": {"−1.5 to 0 eV": 0.43, "−0.3 to 0 eV": 0.46, "0 to 0.3 eV": 0.42, "0 to 1.5 eV": 0.32}, "shares_at_the_fermi_level_percent": {"Al 3p": 41, "Y 4d": 37, "Au 5d": 7, "the rest": 15}, "states_at_the_fermi_level_per_eV_per_atom_of_its_element": {"Y 4d": 0.99, "Au 5d": 0.098, "Al 3p": 0.56}}, "structure": {"cell": {"a": 4.424, "c": 6.861}, "sites": [["Y", "1a", 0, 0, 0], ["Mg", "1b", 0, 0, 0.5], ["Au", "2d", "1/3", "2/3", 0.2804], ["Al", "2d", "1/3", "2/3", 0.7038]], "relaxed_in": "r²SCAN", "starting_structure": "a calculated one from the Alexandria database"}, "ground_state": {"method": "r²SCAN", "program": "our DFT code", "energy_above_hull_meV_per_atom": 21, "magnetic_order": "none"}, "notes_on_the_results": {"notes": ["Within 1.5 eV of the Fermi level the density of states, per eV and atom and averaged over about 0.1 eV, is highest (0.47) at −0.35 eV. Within 1.5 eV of the Fermi level it is lowest (0.21) at +1.40 eV."]}, "run_times": {"this_property": ["Our DFT code, r²SCAN single point with density of states (6 atoms, 405 k-points, 2,890-point k-mesh for the density of states): 9 s on 16 vCPUs (AMD EPYC)."]}}